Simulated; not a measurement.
{"formula": "NiCuSn2", "space_group": "P2_1/m", "property": "relaxed structure and formation energy", "method": {"name": "r²SCAN", "program": "dft", "known_error": "On alloys and other crystals with few anions or none in our tests, it missed measured formation enthalpies by 0.05 eV per atom and volumes by 1.5% on average. Its competing phases and elements may have used any of our builds. Put on one zero, their energies agreed within 0.13 meV per atom in nine of ten, but about one magnetic run in fifty ended in another state."}, "notes": ["A learned potential took the relaxation's first steps, and DFT finished it. No distortion of lower symmetry was looked for, except any that an order of spins or orbitals brings, so the crystal may be unstable against one.", "The values with spin–orbit coupling rest on a further run, with no atom moved. All the others leave it out.", "The hull is built from a list of measured and predicted phases of these elements, in the same method. Most of those were relaxed by a learned potential and then loosely by DFT, which in a few left the potential's cell as it was.", "In our tests the cohesive energies of 22 transition metals missed by 0.4 eV per atom on average, and a compound carries its elements' errors in proportion.", "The states at the Fermi level are averaged over about 0.1 eV.", "A label such as Sn1 counts that element's sites, in the structure's order.", "The formation energy is relative to ferromagnetic fcc Ni, fcc Cu and grey Sn.", "r²SCAN puts grey tin, the reference for Sn, about 0.1 eV per atom too far below white tin, the metal (against the real difference in Mehl et al., arXiv:2010.07168). So a metal's formation energy can be about 0.1 eV too high for each Sn atom, as our fit to measured intermetallics also finds, with a wide scatter. That changes its energy above the hull only where elemental Sn is a competing phase."], "values": {"formation_energy_eV_per_atom": -0.014, "energy_above_hull_meV_per_atom": 106, "cohesive_energy_eV_per_atom": 3.78, "band_gap_eV": 0.0, "states_at_fermi_level_per_eV_per_atom": 0.35, "unenhanced_sommerfeld_coefficient_mJ_per_K2_per_mol_of_atoms": 0.82, "density_g_per_cm3": 8.76, "volume_Å3_per_atom": 17.04, "magnetic_order": "none", "formation_energy_with_spin_orbit_eV_per_atom": -0.01, "band_gap_with_spin_orbit_eV": 0.0, "states_at_fermi_level_with_spin_orbit_per_eV_per_atom": 0.35, "dimensions_of_bonding": 3, "is_polar": false, "nearest_neighbours_Å": {"Ni–Cu": 2.51, "Cu–Sn": 2.67, "Ni–Sn": 2.67}, "neighbours": {"Ni": "2 Cu at 2.51 Å and 7 Sn at 2.67 to 2.76 Å", "Cu": "2 Ni at 2.51 Å and 7 Sn at 2.67 to 2.81 Å", "Sn1": "4 Ni (1 at 2.67, 2 at 2.71 and 1 at 2.76 Å), 3 Cu (2 at 2.75 and 1 at 2.77 Å) and 7 Sn (2 at 3.26, 2 at 3.39 and 3 at 3.45 Å)", "Sn2": "4 Cu (1 at 2.67, 1 at 2.75 and 2 at 2.81 Å), 3 Ni (1 at 2.72 and 2 at 2.74 Å) and 5 Sn (2 at 3.23, 2 at 3.39 and 1 at 3.45 Å)"}, "lowest_mixture_of_other_formulas": [{"formula": "Ni4Cu3Sn6", "space_group": "Cm", "share_of_atoms": 0.812, "formation_energy_eV_per_atom": -0.147, "structure_is_from": "our own calculations"}, {"formula": "Sn", "share_of_atoms": 0.125}, {"formula": "Cu", "share_of_atoms": 0.062}], "energy_above_that_mixture_meV_per_atom": 106}, "structure": {"cell": {"a": 5.087, "b": 4.014, "c": 7.147, "beta": 110.87}, "sites": [["Ni", "2e", 0.1437, 0.25, 0.2928], ["Cu", "2e", 0.1726, 0.25, 0.7843], ["Sn", "2e", 0.7045, 0.25, 0.4341], ["Sn", "2e", 0.7338, 0.25, 0.9242]], "relaxed_in": "r²SCAN", "before_relaxation": {"source": "a calculated one from the Alexandria database", "space_group": "P2_1/m", "cell": {"a": 5.194, "b": 4.081, "c": 7.091, "beta": 110.54}, "sites": [["Ni", "2e", 0.1449, 0.25, 0.2936], ["Cu", "2e", 0.1697, 0.25, 0.7827], ["Sn", "2e", 0.7023, 0.25, 0.4328], ["Sn", "2e", 0.7303, 0.25, 0.9256]]}}, "notes_on_the_results": {"notes": ["Another structure of this formula, one built by analogy with a form of NiAuSn₂, in space group P-3m1, lies 95 meV per atom below the crystal. That structure has a formation energy of −0.108 eV per atom and 17.7 Å³ per atom, and is listed with 4 atoms in its primitive cell. On its own mesh of k-points, that structure's gap is zero in r²SCAN.", "No lower state came from starting with parallel or opposed spins."]}, "run_times": {"relaxation_and_ground_state": ["The learned potential PET-OMat, first guess at the structure, which DFT may not use (8 atoms): 8 s on 4 vCPUs (AMD EPYC).", "r²SCAN single point, 8 runs (8 atoms): from 15 s (252 k-points, light settings) to 47 s (252 k-points, spin-polarised, light settings) on 4 vCPUs (Intel Xeon), summing to 3.8 min.", "r²SCAN single point, 5 runs: from 10 s (16 atoms, 120 k-points, spin-polarised, light settings) to 31 s (16 atoms, 147 k-points, spin-polarised, light settings) on 16 vCPUs, summing to 1.9 min.", "r²SCAN relaxation, 2 runs (8 atoms): 18 s (270 k-points, 6 steps) and 28 s (648 k-points, 4 steps) on 16 vCPUs (Intel Xeon).", "r²SCAN single point with band energies (8 atoms, 324 k-points, bands at 425 k-points): 21 s on 16 vCPUs (Intel Xeon).", "r²SCAN single point with density of states (8 atoms, 150 k-points, 1,200-point k-mesh for the density of states): 14 s on 16 vCPUs (Intel Xeon).", "r²SCAN+SOC single point with density of states (8 atoms, 150 k-points, 1,200-point k-mesh for the density of states): 36 s on 16 vCPUs (Intel Xeon).", "Together these used 76 vCPU-minutes."]}}